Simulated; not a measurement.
{"film": "amorphous In–Ga oxide (In:Ga = 3:1)", "defect": "one H in an oxygen vacancy", "series": "Single H atoms in oxygen vacancies in amorphous In–Ga oxide (In:Ga = 3:1), from site to site", "method": "Plane-wave PAW DFT in our DFT code, at the one k-point (¼, ¼, ¼) and at the film's own fixed lattice. r²SCAN found the structures, with the middle of a smooth cutoff at 330 eV in the searches and then at 540 eV. HSE06, DD-PBE0 and HISS are single points at those structures, at 510 eV. DD-PBE0 has 1/ε∞ = 0.255 of exact exchange, by the film's calculated ε∞, and HISS is a double range-separated hybrid. An even number of electrons was relaxed without spin, and then tested for a lower magnetic state in r²SCAN, but in the hybrids only at saddles with a narrow gap. \"HSE06, relaxed\" is no single point, but has each structure converged again in HSE06. At each charge DFT relaxed starting structures about the site, and for a full shell that stayed there a learned potential proposed more. The lowest form at the site was taken, which needn't be the lowest in the cell. Where hops were searched, it then settled, step by step, into any lower minimum that it reaches with its electrons kept, either over less than 0.2 eV or, if that minimum is no hop away, by a way no higher than its lowest hop. Values are for the settled form unless they say otherwise. Only forms with the H on metal were searched, and a hydroxyl beside trapped electrons may lie lower. Further electrons count as the defect's if a metal within 4.2 Å of the H has a good share of them, so their trap may be a new bond beside it. Some starts at −1 moved metals or an O by 1 to 3 Å to make room for one, and how fast such a form arises is unknown. The learned potential followed up only the first round of those starts, and only where that gave a new or lower form. A formation energy has the Fermi level at the conduction edge, counts O from ½O₂ and H from ½H₂ at rest, and has Kumagai and Oba's correction for a charge's images. A level (q/q′) is the Fermi level at which those charges tie. Levels are counted from the same method's conduction edge in the perfect cell, with its atoms at rest, so a negative one is in the gap and a positive one in the band. That edge is at Γ, from a 2×2×2 mesh. Electrons that spread over more than a quarter of the atoms are the band's, and give no value. Atoms' shares and charges, lengths and harmonic wavenumbers are r²SCAN's. A free energy adds the ideal gas and three modes for each atom that comes or goes, and no other change in the film's vibrations or edges. To see whether the glass itself had relaxed, each full shell's form was undone, with any missing O put back in the best of up to 25 holes. A form one hop away wasn't, and may include such a gain. It's the end of one of the lowest few hops, and others may end lower. In, Ga and Zn count as bonded to O within 2.65, 2.35 and 2.5 Å, and to H within 2.45, 2.2 and 2.25. A bond to O is broken or made if it passes that by 0.15 Å on both sides. Coordinates are in Å from the O, the vacant site, the H or the middle of two H.", "film's_making": "The film is modelled by 8 cubic, periodic and stoichiometric cells of 180 atoms, with no surface and no hydrogen of their own. A learned potential cooled each from a melt, at 10 K/ps from 1,900 to 700 K, at no pressure. r²SCAN relaxed the cells to zero pressure, though a cube keeps a shear stress of about 1 GPa, and aged them: it put a vacancy (neutral, and +2) or a proton at each O, or a hydride beside each metal atom, relaxed, undid that and relaxed again, and kept any form that was over 0.04 eV lower with no O–O or metal–metal bond. A wider search can still find lower ones. A sputtered or ALD film isn't made so, and its structure may differ.", "known_errors": "At 34 sites r²SCAN's search was repeated with twice the effort and another seed. Of their 60 forms, 49 kept their energy within 0.05 eV. Seven came out lower, by up to 0.4 eV (about 30% of r²SCAN's gap), and four higher, by up to 0.75. Forms in five compositions were relaxed again in cells eight times as large, in r²SCAN at the lower cutoff and with no new search. Some bare vacancies then gave their electrons to the band, and fell by 0.4 to 1.5 eV (30% of r²SCAN's gap or more), so the small cell can hold forms that a film wouldn't. They were all three neutral ones whose filled level lay within 0.3 eV of the conduction edge, three of 13 from there to 0.7, and seven of nine at +1 within 0.6, but none of 13 deeper forms. With electrons kept at the defect, 39 levels moved by 0.05 eV (root mean square; 4% of that gap), and 81 formation energies by 0.06, but 20 others, in which more than five atoms move over 0.5 Å, by 0.18 (15%). At the same structures, 16 r²SCAN levels differed in VASP by 0.04 eV, and 40 formation energies by 0.07 (root mean squares; 3 and 5% of the gap). From each method's conduction edge, 29 levels lay on average 0.57 eV higher in r²SCAN than in the RPA with G₀W₀'s edge, and 0.40 higher in HSE06 (19 and 14% of G₀W₀'s gap). DD-PBE0's and HISS's differed from the RPA's by 2 and 5% of it (root mean squares), though their gaps are 17% wider. Those tests were made before starts that rearrange the film were added at −1. With about twice the starts, that form's energy then stayed within 0.05 eV at 11 of 16 sites, fell at two, by up to 0.7 eV (about half of r²SCAN's gap), and rose at three, by up to 0.5. In cells eight times as large, 20 forms with two electrons trapped beside one H were relaxed again too. Five of the nine whose filled level lay over r²SCAN's conduction edge or within 0.3 eV of it gave them to the band, but none of 11 deeper ones. With their electrons kept, their levels moved by 0.05 eV (root mean square; 3% of r²SCAN's gap). ", "lab_check": "We found no measured thermodynamic level or formation energy of this defect in an amorphous film, so those and their trends with composition are unchecked. In crystalline ZnO, r²SCAN makes H on an O site a shallow donor, as is observed. Five of hydrogen's harmonic wavenumbers in crystalline ZnO and In₂O₃ were 5.3% from measured ones in r²SCAN (root mean square, with the stretches' anharmonicity taken out), which just misses our bar of 5%. This defect's two were 8% low and 5% high. HSE06's gap of amorphous InGaZnO₄ is 21% under measured ones, and DD-PBE0's and HISS's are 8 to 9% over.", "cell": {"atoms": "In54 Ga18 O108", "side_Å": 13.36, "film's_density_g/cm³": 6.51}, "site": "cell 2, site 144 (In3Ga), an O that was chosen at random, apart from its cell's others", "that_O_in_the_perfect_film": {"its_metals_(and_how_many_O_each_has)": "Ga at 1.91 Å (4 O), In at 2.20 Å (6 O), In at 2.21 Å (6 O), In at 2.33 Å (6 O)", "Bader_charge_e": -1.32, "electron's_potential_energy_over_the_mean_at_O_eV": -0.38, "atoms_within_3.5_Å_xyz": "O 0.00 0.00 0.00; Ga 1.25 0.94 -1.11; In -1.27 -1.71 -0.56; In 1.64 -1.25 0.80; In -0.84 2.04 0.77; O 2.73 0.41 -0.12; O 0.89 2.65 -0.59; O 0.25 -2.78 0.86; O -1.66 2.14 -1.16; O -2.28 -1.53 1.53; O 1.14 0.65 -2.86; O 2.23 -1.84 -1.35; O 0.41 2.03 2.43; O -2.95 -0.51 -1.21; O 0.67 -0.93 3.07; O -0.69 -2.08 -2.63"}, "cell's_gap_eV": {"r²SCAN": 1.31, "HSE06": 2.28, "DD-PBE0": 3.02, "HISS": 3.21, "HSE06, relaxed": 2.39}, "calculated_static_permittivity_in_the_correction": 15.0, "charges": [{"charge": "+1", "starting_structures": "28", "hydrogen_is": "H on metal", "hydrogen": [{"nearest_O_Å": 2.69, "its_metals": "In at 1.92 Å (4 O), In at 2.02 Å (5 O)", "Bader_charge_e": -0.45}], "from_the_chosen_site_Å": 0.42, "film's_change": {"furthest_move": "Ga by 1.25 Å", "move_over_0.5_Å": "4 Ga, 4 In and 6 O", "bonds_broken": "7 In–O and 1 Ga–O", "bonds_made": "3 In–O and 3 Ga–O"}, "atoms_within_3.5_Å_xyz": "H 0.00 0.00 0.00; In 1.71 -0.72 0.49; In -1.07 -1.63 -0.50; O 0.64 -2.47 0.85; In -0.78 2.64 0.85; O -2.68 -0.32 -1.18; O -1.40 2.37 -1.10; O -2.19 -1.19 1.66; O 2.86 0.97 -0.28; O 2.48 -1.45 -1.41; O -0.48 -1.78 -2.63; O 1.32 1.11 -2.78; O 0.56 -0.53 3.24; Ga 2.15 2.13 -1.55; O 1.04 3.21 -0.52; O 0.43 2.43 2.49", "H's_wavenumbers_cm⁻¹": [1236, 933, 567], "formation_energy_eV": {"r²SCAN": 3.34, "HSE06": 3.49, "DD-PBE0": 3.83, "HISS": 4.39, "HSE06, relaxed": 3.59}, "of_which_the_images'_correction_in_r²SCAN_eV": 0.06, "a_lower_form_one_hop_away": {"hop": "from H on metal to a hydroxyl", "barrier_in_r²SCAN_eV": 0.96, "formation_energy_eV": {"r²SCAN": 2.27, "HSE06": 2.22, "DD-PBE0": 2.57, "HISS": 3.1, "HSE06, relaxed": 2.28}}, "to_add_for_a_free_energy_eV": {"note": "Those two gases can't be in equilibrium together. In H₂, water sets a far lower potential for O, which wasn't calculated."}}, {"charge": "0", "starting_structures": "4, of which 4 gave electrons to the conduction band", "no_form": "r²SCAN found none here, and the hybrids weren't tried."}, {"charge": "−1", "starting_structures": "71, of which 46 gave electrons to the conduction band, 5 trapped their charge elsewhere in the film and 2 went to another place or bonding", "hydrogen_is": "H on metal", "hydrogen": [{"nearest_O_Å": 2.688, "its_metals": "Ga at 1.64 Å (3 O), In at 2.25 Å (5 O)", "Bader_charge_e": -0.49}], "trapped_electrons": {"of_the_highest_filled_level": "In with 4 O has 20% (and gains 0.56 e), In with 5 O has 15% (and gains 0.41 e)", "closest_of_those_metals": "In–In at 2.79 Å, against 3.51 in the perfect film"}, "from_the_chosen_site_Å": 0.28, "film's_change": {"furthest_move": "O by 0.99 Å", "move_over_0.5_Å": "2 O and 1 In", "bonds_broken": "1 In–O", "bonds_made": "2 In–O"}, "atoms_within_3.5_Å_xyz": "H 0.00 0.00 0.00; Ga 1.33 0.64 -0.72; In -1.24 -1.82 -0.49; In -0.69 2.17 1.02; O -1.47 2.04 -0.94; O 1.09 2.44 -0.38; O 0.12 -2.58 0.82; O 2.74 -0.10 0.24; O 1.31 0.44 -2.52; O -2.84 -0.58 -1.08; O -2.27 -1.57 1.65; In 2.20 -2.24 0.79; O 0.59 1.92 2.60; O -0.53 -2.19 -2.47; Ga -2.61 1.04 -1.92", "H's_wavenumbers_cm⁻¹": [1584, 793, 647], "trapped_electrons'_Kohn–Sham_level_eV": {"r²SCAN": 0.1, "HSE06": -0.34, "DD-PBE0": -1.0, "HISS": -0.72, "HSE06, relaxed": -0.65}, "formation_energy_eV": {"r²SCAN": 4.67, "HSE06": 4.17, "DD-PBE0": 3.87, "HISS": 4.03, "HSE06, relaxed": 4.08}, "of_which_the_images'_correction_in_r²SCAN_eV": 0.08, "to_add_for_a_free_energy_eV": {"for its H, against 0.05 bar of H₂": {"100 °C": 0.3}, "note": "Those two gases can't be in equilibrium together. In H₂, water sets a far lower potential for O, which wasn't calculated."}}], "level_(+1/−1)_from_the_conduction_edge_eV": {"r²SCAN": 0.66, "HSE06": 0.34, "DD-PBE0": 0.02, "HISS": -0.18, "HSE06, relaxed": 0.25}, "that_level_with_the_lower_forms_one_hop_away_eV": {"r²SCAN": 1.2, "HSE06": 0.98, "DD-PBE0": 0.65, "HISS": 0.46, "HSE06, relaxed": 0.9}, "stable_charge_at_the_conduction_edge,_before_any_hop": {"r²SCAN": "+1", "HSE06": "+1", "DD-PBE0": "+1", "HISS": "−1", "HSE06, relaxed": "+1"}, "those_methods_agree_on_it": false, "formation_energy_of_this_site's_vacancy_with_no_H,_before_any_settling_elsewhere,_by_charge_eV": {"+2": {"r²SCAN": 2.73, "HSE06": 2.9, "DD-PBE0": 3.58, "HISS": 4.13, "HSE06, relaxed": 3.06}, "0": {"r²SCAN": 3.86, "HSE06": 3.86, "DD-PBE0": 3.91, "HISS": 4.63, "HSE06, relaxed": 3.86}}, "energy_of_filling_it_from_H₂,_for_each_H,_with_electrons_at_the_conduction_edge_eV": {"from charge 0 to +1": {"r²SCAN": -0.52, "HSE06": -0.37, "DD-PBE0": -0.08, "HISS": -0.24, "HSE06, relaxed": -0.27}, "from charge +2 to +1": {"r²SCAN": 0.62, "HSE06": 0.58, "DD-PBE0": 0.25, "HISS": 0.26, "HSE06, relaxed": 0.53}}, "notes": ["At charge +1, the film doesn't go back once the defect is undone, but in r²SCAN stays 0.45 eV over where it began.", "At charge −1, in r²SCAN, the highest filled level lies over the conduction edge or within 0.3 eV of it, so in a larger cell the band may take its electrons.", "In HISS, the other charge is the stable one after that hop."], "note_on_the_runs": "A run of rough relaxations has up to four, with the time of all and the steps of the longest.", "run_times": ["rough r²SCAN relaxations of a search, in our DFT code, 18 runs (180 atoms): 44 to 563 s each on 8 vCPUs (AMD EPYC).", "relaxations with a learned potential, and not DFT, 2 runs (180 atoms): 8 to 9 s each on one shared H100.", "rough r²SCAN relaxations of a search, in our DFT code, 29 runs (180 atoms): 134 to 2,049 s each on 4 vCPUs (AMD EPYC, Intel Xeon).", "r²SCAN relaxation and single point, in our DFT code, 4 runs (180 atoms): 212 to 238 s each on 8 vCPUs (AMD EPYC).", "single points in HSE06, DD-PBE0, HISS, with the search for lower states, in our DFT code (180 atoms): 44 s on one H100.", "HSE06 relaxation and single point, in our DFT code (180 atoms): 32 s on one H100.", "r²SCAN force constants by finite differences, in our DFT code, 3 runs (180 atoms): 188 to 202 s each on 8 vCPUs (AMD EPYC).", "single points in HSE06, DD-PBE0, HISS, with the search for lower states, in our DFT code, 2 runs (180 atoms): 971 to 1,654 s each on 16 vCPUs (AMD EPYC, Intel Xeon).", "HSE06 relaxation and single point, in our DFT code, 2 runs (180 atoms): 451 to 1,391 s each on 16 vCPUs (AMD EPYC, Intel Xeon).", "the molecule O₂ in each method, in our DFT code (2 atoms): 43 s on one H200.", "the molecule H₂ in each method, in our DFT code (2 atoms): 44 s on one H200.", "single points in r²SCAN, HSE06, DD-PBE0, HISS, with the search for lower states, in our DFT code (180 atoms): 11,593 s on 32 vCPUs (Intel Xeon).", "single points in HSE06, with the search for lower states, in our DFT code (180 atoms): 43 s on one H100."]}